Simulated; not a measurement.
{"formula": "Sr3Y2O6", "space_group": "I4/mmm", "property": "spin–orbit splittings at the band edges", "method": {"name": "r²SCAN with spin–orbit coupling", "program": "dft", "known_error": "In our tests on 11 semiconductors with no atom heavier than tellurium, r²SCAN's split-off energies were typically 5% under the measured ones (in Carrier and Wei, arXiv:cond-mat/0403409), while its gaps are usually too narrow, and its spin splittings have had only one test against measurement (Sakano et al., arXiv:1205.3005)."}, "notes": ["The bands, and so the gap, were made self-consistent with spin–orbit coupling, with no atom moved.", "The crystal has an inversion, which with time reversal keeps every level twofold, so no band's spins are split.", "Coordinates of k are in the reciprocal axes of the conventional cell.", "The remaining notes are on the crystal's structure and ground state.", "The gap in r²SCAN is typically 20 to 30% too narrow, by our tests."], "values": {"r²SCAN_gap_without_the_coupling_eV": 3.23, "r²SCAN_gap_with_the_coupling_eV": 3.23, "valence_top_at": "zone-boundary point k = (0.5, 0.5, 0)", "conduction_bottom_at": "Γ", "valence_spin_splitting_meV": 0, "valence_spin_splitting_coefficient_α_eV_Å": 0, "conduction_spin_splitting_meV": 0, "conduction_spin_splitting_coefficient_α_eV_Å": 0}, "structure": {"cell": {"a": 4.294, "c": 20.371}, "sites": [["Sr", "2a", 0, 0, 0], ["Sr", "4e", 0, 0, 0.1824], ["Y", "4e", 0, 0, 0.4001], ["O", "4e", 0, 0, 0.2966], ["O", "8g", 0, 0.5, 0.0794]], "relaxed_in": "r²SCAN", "starting_structure": "a calculated one from the Open Quantum Materials Database"}, "ground_state": {"method": "r²SCAN", "program": "dft", "energy_above_hull_meV_per_atom": 179, "magnetic_order": "none"}, "notes_on_the_results": {"notes": ["Without the coupling, neither edge is a threefold level that lies clear of the other bands, so no split-off energy is given."]}, "run_times": {"this_property": ["r²SCAN+SOC single point with band energies (11 atoms, 64 k-points, with a search for the band edges over many further k-points): 12 s on 16 vCPUs (AMD EPYC)."]}}